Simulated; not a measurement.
{"formula": "MnRhSi", "space_group": "Pnma", "property": "electric field gradients and quadrupole couplings", "method": {"name": "r²SCAN", "program": "dft", "known_error": "In our tests on 74 crystals, none a known magnet or with a U, 83 quadrupole couplings lay typically 10% from the measured ones, but small ones can be far off, and in four salts with nearly degenerate d orbitals Fe's Mössbauer splittings were mostly 1.6 to 3 times too large."}, "notes": ["The gradients are for atoms at rest. Vzz is the tensor's principal value of largest size. A coupling is the size of eQVzz/h, for the isotope's tabulated quadrupole moment Q (Stone, IAEA, INDC(NDS)-0833, 2021).", "The gradients are those of the magnetic state, whose order, uneven filling of the orbitals or slight distortion can give a site a gradient or an asymmetry that the structure's symmetry forbids. Where it makes a site's atoms differ, the largest is given. An NQR line leaves out the hyperfine field of that order, which would split it.", "The remaining notes are on the crystal's structure and ground state.", "r²SCAN can give a metal moments that are too large, or that the real one lacks, and can choose the wrong order.", "r²SCAN's large moments on Mn made several metals' volumes over 5% too large in our tests."], "caution": "Some of these results are doubtful; see the notes after them.", "structure": {"cell": {"a": 6.084, "b": 3.821, "c": 7.177}, "sites": [["Mn", "4c", 0.027, 0.25, 0.1811], ["Rh", "4c", 0.1613, 0.25, 0.5639], ["Si", "4c", 0.2734, 0.25, 0.8773]], "relaxed_in": "r²SCAN", "starting_structure": "a calculated one from the Materials Project"}, "values": {"sites": {"Mn": {"Vzz_1e21_V_per_m2": -1.0, "asymmetry": 0.18, "Vzz_axis": "at 27° to its shortest bond (to Si)", "isotope": "55Mn", "quadrupole_coupling_size_MHz": 8.0, "highest_NQR_line_MHz": 2.38}, "Rh": {"Vzz_1e21_V_per_m2": -1.99, "asymmetry": 0.11}, "Si": {"Vzz_1e21_V_per_m2": 2.69, "asymmetry": 0.43}}}, "ground_state": {"method": "r²SCAN", "program": "dft", "energy_above_hull_meV_per_atom": 0, "magnetic_order": "ferromagnetic"}, "notes_on_the_results": {"notes": ["By Löwdin's projections, Mn's d orbitals hold 5.58 electrons, and dxy + dx²−y² − (dxz + dyz)/2 − dz² is −0.01, with z along the axis of Vzz. These counts move charge from anions to cations, so they compare only between sites with like neighbours, and to about 0.03 electron. A positive imbalance makes Vzz more positive, but uneven p orbitals, which aren't counted, often outweigh it.", "At Rh and Si, a coarser mesh of k-points may change the gradient by up to a quarter, or by 0.04 × 10²¹ V/m² where it is small."]}, "run_times": {"this_property": ["r²SCAN single point with electric field gradients, 2 runs (12 atoms, spin-polarised): 56 s (540 k-points) and 1.8 min (1,176 k-points) on 16 vCPUs (Intel Xeon).", "r²SCAN single point (12 atoms, 528 k-points, spin-polarised): 60 s on 16 vCPUs (Intel Xeon).", "Together these used 60 vCPU-minutes."]}}